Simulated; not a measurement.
{"formula": "KNi2O4", "space_group": "P-1", "property": "magnetic ground state among collinear orders", "method": {"name": "r²SCAN+U (U = 2.4 eV on Ni)", "program": "dft", "known_error": "On oxides and halides with a U in our tests, it told rightly whether a magnet has a net moment or is an antiferromagnet in 158 of 184, missed measured ordered moments by 0.3 μB on average, and gave an order to 10 of 11 that really have none. Its competing phases and elements may have used any of our builds. Put on one zero, their energies agreed within 0.13 meV per atom in nine of ten, but about one magnetic run in fifty ended in another state."}, "notes": ["The moments are spins alone, and a site's is that within a sphere whose radius is about 0.4 of its atom's shortest bond.", "A label such as Ni2 counts that element's sites, in the structure's order.", "In our tests on oxides, the gap in r²SCAN with a U missed measured ones by 0.5 eV on average, and was about as often too wide as too narrow."], "caution": "Some of these results are doubtful; see the notes after them.", "structure": {"cell": {"a": 2.884, "b": 4.894, "c": 6.465, "alpha": 105.75, "beta": 91.29, "gamma": 92.19}, "sites": [["K", "1a", 0, 0, 0], ["Ni", "1f", 0.5, 0, 0.5], ["Ni", "1g", 0, 0.5, 0.5], ["O", "2i", 0.0211, 0.2105, 0.6549], ["O", "2i", 0.4763, 0.7335, 0.6582]], "relaxed_in": "r²SCAN+U (U = 2.4 eV on Ni)", "starting_structure": "a guess, made by putting other elements into another crystal's structure, and relaxing or resizing it with learned potentials"}, "values": {"magnetic_order": "antiferromagnetic", "kind_of_order_is_decided_in_this_method": true, "net_moment_μB_per_formula_unit": 0.0, "site_moments_μB": {"Ni2": [0.93, -0.93], "O2": [0.13, -0.13]}, "list_of_orders": [{"order": "the ground state's order (spins opposed in all of the Ni2–Ni2 pairs at 2.88 Å, none at 4.89 Å and all at 6.47 Å)", "energy_meV_per_magnetic_atom": -4.1}, {"order": "spins opposed in all of the Ni2–Ni2 pairs at 2.88 Å, none at 4.89 Å and none at 6.47 Å", "energy_meV_per_magnetic_atom": -4.1}, {"order": "spins opposed in all of the Ni2–Ni2 pairs at 2.88 Å, all at 4.89 Å and none at 6.47 Å", "energy_meV_per_magnetic_atom": -2.7}, {"order": "spins opposed in all of the Ni2–Ni2 pairs at 2.88 Å, all at 4.89 Å and all at 6.47 Å", "energy_meV_per_magnetic_atom": -2.6}, {"order": "parallel spins", "energy_meV_per_magnetic_atom": 0}]}, "ground_state": {"method": "r²SCAN+U", "program": "dft", "energy_above_hull_meV_per_atom": 45}, "notes_on_the_results": {"notes": ["By their coarse meshes of k-points, the list's energies can be several meV off.", "The crystal lies 45 meV per atom above another structure of this formula, one from our own calculations in space group P2_1/m.", "Spins are opposed in all of the Ni2–Ni2 pairs at 2.88 Å. The spins form alternating (1 0 −1) layers, 2.6 Å apart.", "This is the lowest state found from 11 collinear starts. The list's distances and energies, per magnetic atom, are from rougher runs with fewer k-points, on the structure relaxed from parallel spins. With the full k-points, and relaxed only where that promised a gain, this state lies 4.1 meV per magnetic atom below parallel spins. Relaxing this order promised next to no gain, so its structure is the one to which the parallel start relaxed. In rougher runs, whose k-points may differ, another magnetic order lies only 1.5 meV per magnetic atom above the one that is given, and has a gap in r²SCAN+U that is about 0.3 eV narrower. The list leaves out further states, from −1.7 up. The atoms that count as magnetic here are half of the Ni.", "The electrons with a U may settle in several states, and this is the lowest that a search found in this cell."]}}